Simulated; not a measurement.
{"formula": "Ba2ScO3F", "space_group": "I4mm", "property": "point defect", "of": {"defect": "interstitial H"}, "method": {"name": "HSE06 supercell at one k-point, with the atoms held where r²SCAN left them after a search in PBEsol, and corrected for its size", "program": "VASP 6.6.1, with our DFT code for the band gap and the permittivities, and pydefect 0.10.1 for the correction", "known_error": "Hydrogen's levels were 0.09 eV from measured ones on average in eight semiconductors, though in wide gaps it came out deep where a shallow state is also seen."}, "notes": ["Charges from +1 to −1 were calculated, in a supercell of 63 atoms whose images lie 11.1 Å apart. There, at one mean-value k-point, away from Γ, VASP relaxed eleven defect structures with PBEsol, and then, with r²SCAN, the best at each charge that the defect held. A relaxation stops, often at its first step in the second functional, once it is predicted to gain under 4 meV more in the first or 8 meV in the second, and that gain is counted. One that runs out of steps may have up to 50 meV left. The size correction (after Kumagai and Oba) uses a static permittivity of 12 to 21 by axis.", "The remaining notes are on the crystal's structure and ground state.", "The gap in r²SCAN is typically 20 to 30% too narrow, by our tests."], "caution": "Some of these results are doubtful; see the notes after them.", "structure": {"cell": {"a": 4.148, "c": 13.523}, "sites": [["Ba", "2a", 0, 0, 0], ["Ba", "2a", 0, 0, 0.275], ["Sc", "2a", 0, 0, 0.6258], ["O", "2a", 0, 0, 0.4764], ["O", "4b", 0, 0.5, 0.1447], ["F", "2a", 0, 0, 0.8036]], "relaxed_in": "r²SCAN", "starting_structure": "a calculated one from the Materials Project"}, "values": {"host_band_gap_eV": 5.04, "stable_charges": [1, -1], "transition_levels": [{"charges": "+1/-1", "above_valence_band_eV": 2.98, "below_conduction_band_eV": 2.06}]}, "ground_state": {"method": "r²SCAN", "program": "our DFT code", "energy_above_hull_meV_per_atom": 0, "magnetic_order": "none"}, "notes_on_the_results": {"notes": ["VASP then ran HSE06 on four of the defect's structures and on the perfect cell, with the atoms held. Those are the states that were stable in r²SCAN or might become so, and the hybrid hasn't tested any other charge. The valence-band top is the perfect cell's highest level, moved by r²SCAN's step from its k-point to the true top, and the gap of 5.0 eV is HSE06's by our DFT code.", "As the Fermi level rises through the gap, the defect's charge goes from +1 to −1. (+1/−1) lies 2.98 eV above the valence-band top and 2.06 eV below the conduction-band bottom. It takes more than one electron at once (negative U), and there the charge 0 lies 1.54 eV higher.", "Counting from the valence-band top, the study from r²SCAN's energies, in the same gap, has (+1/−1) at 2.90 eV.", "At a charge of +1, it has 1 O at 0.97 Å. At a charge of −1, it has 1 Sc at 2.29 Å, 1 F at 2.64 Å, 5 Ba at 2.72 to 3.21 Å and 1 O at 2.75 Å, and one F atom has moved 2.3 Å away from it.", "Only its likeliest places were calculated, so a lower one may have been missed. At a charge of −1 it has pushed one F so far that it may have taken that atom's site, and left that atom as the interstitial. The two may then cost less apart. Only the nearest neighbours are listed, so longer bonds may be left out.", "HSE06 often makes so wide a gap too narrow, by a few tenths of an eV or, in the widest, by over 2 eV, so levels may lie further from one edge or both than is given, and one just inside the true gap may be missed.", "Another form of this crystal is 4 meV per atom lower, so this one may be unstable to a distortion that this supercell can't hold."]}, "run_times": {"this_property": ["Our DFT code, r²SCAN single point (7 atoms, 72 k-points): 5 s on 4 vCPUs (Intel Xeon).", "Our DFT code, HSE06 single point with band energies (7 atoms, 75 k-points, bands at 2 k-points): 17 s on 16 vCPUs (Intel Xeon).", "Our DFT code, r²SCAN single point with band energies (7 atoms, 147 k-points, bands at 4 k-points): 5 s on 4 vCPUs (Intel Xeon).", "Our DFT code, r²SCAN DFPT Γ-point phonons, permittivity and Born charges with their ground state (7 atoms, 72 k-points, further k-points of its own for the field's response): 31 s on 4 vCPUs (AMD EPYC).", "pydefect, finite-size charge corrections, 18 runs: 1 to 4 s each on 4 vCPUs, summing to 44 s.", "Its runs, timed or not, include those on the perfect crystal, and the semilocal search for the defect's structures."]}}